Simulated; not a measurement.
{"formula": "Cu2V2O7", "space_group": "C2/c", "property": "electronic permittivity and Born charges", "method": {"name": "HSE06 perturbation theory, with the ions held, on the structure from r²SCAN, in its magnetic order", "program": "dft", "known_error": "In our tests of HSE06 on 15 magnetic insulators, beside four in which it gave no value or didn't finish, the electronic permittivity was typically 6% from the measured one, and no crystal's mean error was much over 10%, except in two compounds of Eu, whose values were 20 and 51% too high."}, "notes": ["The indices and the reflectance, at normal incidence, hold well below the gap and above the vibrations, and the polarisability is by Clausius and Mossotti's relation. A single permittivity is a mean over directions, and the single index and the reflectance follow from the mean electronic permittivity. The principal indices are listed lowest first, and the birefringence is their spread.", "Tensors have x along a and y in the plane of a and b, and a Born tensor is that of the atom at its site's listed position, with a row for each direction of the field. An element's sites are numbered in the structure's order.", "The structure's stability wasn't tested in HSE06.", "The remaining notes are on the crystal's structure and ground state.", "r²SCAN can choose the wrong magnetic order, or give one to a crystal that really has none."], "caution": "Some of these results are doubtful; see the notes after them.", "values": {"electronic_permittivity": 4.11, "refractive_index": 2.03, "principal_refractive_indices": [1.906, 2.053, 2.116], "birefringence": 0.21, "reflectance_below_the_gap": 0.115, "electronic_polarisability_Å3_per_formula_unit": 17.8, "electronic_permittivity_tensor": [[3.7, 0, -0.23], [0, 4.22, 0], [-0.23, 0, 4.41]], "born_charges_e": [{"site": "Cu", "mean": 2.44, "tensor": [[1.79, -0.01, -0.27], [-0.04, 2.78, 0.12], [-0.38, -0.02, 2.75]]}, {"site": "V", "mean": 4.45, "tensor": [[4.67, -0.35, -0.06], [0.78, 4.12, 0.2], [0.12, 0.19, 4.57]]}, {"site": "O1", "mean": -2.18, "tensor": [[-5.02, 0, -1.04], [0, -0.78, 0], [-1.15, 0, -0.75]]}, {"site": "O2", "mean": -1.98, "tensor": [[-1.62, -0.64, -0.86], [-0.9, -2.19, -1.41], [-0.78, -1.46, -2.14]]}, {"site": "O3", "mean": -1.69, "tensor": [[-0.82, -0.29, 0.27], [-0.42, -2.91, 1.18], [0.31, 1.25, -1.35]]}, {"site": "O4", "mean": -2.13, "tensor": [[-1.51, 0.1, 1.45], [-0.06, -1.42, -0.25], [1.31, -0.36, -3.45]]}]}, "measured": ["Measured: refractive index 2.055 (β, at 589 nm)."], "structure": {"cell": {"a": 7.75, "b": 7.951, "c": 10.087, "beta": 109.86}, "sites": [["Cu", "8f", 0.1889, 0.0714, 0.4856], ["V", "8f", 0.2211, 0.2797, 0.7861], ["O", "4e", 0, 0.6307, 0.25], ["O", "8f", 0.1237, 0.0903, 0.1023], ["O", "8f", 0.2741, 0.405, 0.1371], ["O", "8f", 0.2394, 0.2512, 0.3731]], "relaxed_in": "r²SCAN", "starting_structure": "a calculated one from the Materials Project"}, "ground_state": {"method": "r²SCAN", "program": "dft", "energy_above_hull_meV_per_atom": 0, "magnetic_order": "antiferromagnetic"}, "notes_on_the_results": {"notes": ["Where the gap without exact exchange is narrow or closed, as it is here, HSE06's electronic permittivity can be far off.", "The remaining notes are on the crystal's structure and ground state.", "The crystal's relaxation moved far from the starting structure.", "Without a U, the gap in r²SCAN of a compound with moments on an open d shell can be several times too narrow."]}, "run_times": {"this_property": ["HSE06 single point (22 atoms, 32 k-points, spin-polarised): 63 s on 16 vCPUs (AMD EPYC).", "HSE06 DFPT permittivity and Born charges with their ground state (22 atoms, 32 k-points, further k-points of its own for the field's response, spin-polarised): 18 min on 32 vCPUs (Intel Xeon).", "Together these used 10 vCPU-hours."]}}